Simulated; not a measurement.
{"formula": "Cd2(OH)3Cl", "space_group": "Pnma", "property": "Bader charges", "method": {"name": "r²SCAN, with Bader's analysis of the density", "program": "our DFT code", "known_error": "In our tests on over 100 crystals, our DFT code's and VASP's mean charges of an element differed by 0.01 e in the median, and by about 0.3 e at most, in perchlorates, where our DFT code's match a calculation with all the electrons."}, "notes": ["A Bader charge is not an oxidation state: in a salt it's usually smaller, and in an alloy it also counts how the atoms share the space.", "Our own script averages the atoms' charges, and gives any maximum of the density on a bond between two like atoms of a non-metal or metalloid to those atoms.", "The remaining notes are on the crystal's structure and ground state.", "The gap in r²SCAN is typically 20 to 30% too narrow, by our tests."], "structure": {"cell": {"a": 6.806, "b": 7.456, "c": 9.932}, "sites": [["Cd", "4a", 0, 0, 0], ["Cd", "4c", 0.1861, 0.25, 0.2632], ["O", "4c", 0.1803, 0.25, 0.0278], ["O", "8d", 0.061, 0.5526, 0.7812], ["H", "4c", 0.3092, 0.25, 0.9873], ["H", "8d", 0.079, 0.0487, 0.7219], ["Cl", "4c", 0.1908, 0.25, 0.5394]], "relaxed_in": "r²SCAN", "starting_structure": "a calculated one from the Materials Project"}, "values": {"mean_charges_e": {"Cd": 1.34, "O": -1.24, "H": 0.58, "Cl": -0.71}, "mean_basin_volumes_Å3": {"Cd": 15.4, "O": 16.9, "H": 3.1, "Cl": 32.8}}, "ground_state": {"method": "r²SCAN", "program": "our DFT code", "energy_above_hull_meV_per_atom": 0, "magnetic_order": "none"}, "run_times": {"this_property": ["Our DFT code, r²SCAN single point with Bader charges (36 atoms, 72 k-points): 15 s on 16 vCPUs (AMD EPYC)."]}}